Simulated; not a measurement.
{"formula": "Cu3Au", "space_group": "Pm-3m", "property": "relaxed structure and ground state", "method": {"name": "RPBE", "program": "dft", "in_general": "The crystal is relaxed with density functional theory in a plane-wave PAW code, using RPBE, a GGA functional, with spin. DFT starts from a learned potential's guess (PET-MAD or PET-OMat) where that lies near the starting structure, and from the starting structure too where the guess goes far. A few collinear magnetic orders are tried wherever a moment survives, and the relaxation keeps the starting symmetry unless such an order lowers it. All this is at 0 K, for perfectly ordered crystals, without zero-point energy, spin–orbit coupling, a Hubbard U or long-range dispersion forces."}, "structure": {"cell": {"a": 3.822}, "sites": [["Cu", "3c", 0, 0.5, 0.5], ["Au", "1a", 0, 0, 0]], "relaxed_in": "RPBE", "starting_structure": "a measured one from the Crystallography Open Database", "before_relaxation": {"space_group": "Pm-3m", "cell": {"a": 3.74}, "sites": [["Cu", "3c", 0, 0.5, 0.5], ["Au", "1a", 0, 0, 0]]}}, "values": {"volume_Å3_per_atom": 13.96, "density_g_per_cm3": 11.53, "formation_energy_eV_per_atom": -0.044, "band_gap_eV": 0.0, "magnetic_order": "none"}, "measured": ["Measured at an unlisted temperature: a = 3.740 Å (Crystal Structures, page 89, 1973; COD 9013496). The relaxed volume is 6.7% larger."], "notes_on_the_results": {"notes": ["Relaxed Cu₃Au: space group Pm-3m, 4 atoms in the primitive cell, 13.96 Å³ per atom, 11.53 g/cm³", "Neighbours: Cu has 8 Cu at 2.70 Å and 4 Au at 2.70 Å [cuboctahedron]. Au has 12 Cu at 2.70 Å [cuboctahedron]. The shortest Au–Au distance is 3.82 Å.", "Formation energy: −0.044 eV per atom, from fcc Cu (space group Fm-3m) and fcc Au (space group Fm-3m).", "Magnetism: no moments. No lower state came from starting with parallel spins.", "Band gap (RPBE): none, so it is a metal. The density of states at the Fermi level, averaged over about 0.1 eV, is 0.29 per eV per atom."]}, "run_times": {"this_calculation": ["RPBE single point, 4 runs (4 atoms): from 1 s (9×9×9 k-mesh, light settings) to 4 s (9×9×9 k-mesh, spin-polarised, light settings) on 4 vCPUs (AMD EPYC), summing to 11 s.", "RPBE relaxation, 2 runs (4 atoms): 7 s (686 k-points, 7 steps) and 8 s (3,456 k-points, 3 steps) on 4 vCPUs (AMD EPYC).", "RPBE single point with band energies (4 atoms, 864 k-points, bands at 140 k-points): 3 s on 4 vCPUs (AMD EPYC).", "Together these used 1.9 vCPU-minutes."]}}